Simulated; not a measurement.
{"formula": "Ta", "space_group": "P4_2/mnm", "property": "thermal expansion", "method": {"name": "the quasi-harmonic approximation to first order (Grüneisen's relation), by finite displacements in r²SCAN", "program": "The DFT code for the forces and stresses, with our own scripts for the phonons and their sums", "known_error": "In our test of r²SCAN on 24 metals, mostly elements, the mean coefficient near 300 K was typically 10% from the measured one, and nine in ten were within 27%, while along an axis r²SCAN and PBEsol differed by up to 7 × 10⁻⁶/K in seven metals, and by 17 in a layered one."}, "notes": ["The phonons are frozen waves at 2 special wavevectors, in supercells of up to 60 atoms, with the crystal pulled and pushed by up to 0.8%.", "The modes and the stiffness are kept as at 0 K, so above 300 K a real crystal's coefficient usually rises further than these do.", "The full quasi-harmonic approximation, which lets the crystal soften as it swells and here, as a simplification, takes each frequency as a straight line in the strain, is no surer than the first order.", "In our test, a finer set of wavevectors typically moved the Grüneisen parameter of a group of modes by under 0.1, but by up to 0.4, and its mean frequency by up to 6%.", "The listed modes are at the volume of 0 K, and their Grüneisen parameters are for pressure from all sides. A single mode's is less sure than a group's, above all at a low frequency.", "In a metal the axes are much less sure than their mean.", "Left out are defects, melting and other changes of phase, and any anharmonicity beyond the modes' shift with strain.", "A mean coefficient is over the directions, and at one temperature unless a range is named. The bulk moduli are Reuss's bound. Those at 0 and 300 K are the static lattice's at those temperatures' volumes, so they have only the softening that comes from swelling. The modes are grouped by frequency, and their Grüneisen parameters are weighted by heat capacity. Those, the thermal pressures and any compliances are at the volume of 0 K with zero-point motion, and the mean coefficient is the thermal pressure over three times the modulus there.", "The values leave out spin–orbit coupling."], "caution": "Some of these results are doubtful; see the notes after them.", "structure": {"cell": {"a": 10.214, "c": 5.302}, "sites": [["Ta", "2a", 0, 0, 0], ["Ta", "4f", 0.3948, 0.3948, 0], ["Ta", "8i", 0.0675, 0.7392, 0], ["Ta", "8i", 0.1282, 0.4655, 0], ["Ta", "8j", 0.1811, 0.1811, 0.2508]], "relaxed_in": "r²SCAN", "starting_structure": "a calculated one from the Materials Project"}, "values": {"mean_linear_expansion_at_300_K_1e-6_per_K": 5.3, "expansion_by_axis_at_300_K_1e-6_per_K": {"a": 3.9, "b": 3.9, "c": 8.2}, "thermal_pressure_by_axis_at_300_K_MPa_per_K": {"a": 3.0, "b": 3.0, "c": 3.8}, "compliances_at_0_K_per_TPa": {"S11 + S12": 3.34, "S13": -1.63, "S33": 4.76}, "mean_linear_expansion_by_temperature_1e-6_per_K": {"100 K": 4.2, "200 K": 5.1, "300 K": 5.3, "400 K": 5.4, "500 K": 5.5, "700 K": 5.5, "1000 K": 5.5, "1300 K": 5.5}, "mean_linear_expansion_from_300_to_1000_K_1e-6_per_K": 5.5, "fully_quasi_harmonic_expansion_at_300_K_1e-6_per_K": 5.5, "mean_gruneisen_parameter_at_300_K": 1.48, "mean_frequency_by_third_of_the_modes_cm-1": {"lowest": 82, "middle": 125, "highest": 176}, "gruneisen_parameter_by_third_of_the_modes": {"lowest": 1.5, "middle": 1.4, "highest": 1.6}, "part_of_mean_expansion_by_third_of_the_modes_1e-6_per_K": {"lowest": 1.8, "middle": 1.7, "highest": 1.8}, "thermal_pressure_at_300_K_MPa_per_K": 3.3, "zero_point_swelling_percent_of_volume": 0.15, "volume_at_300_K_Å3_per_atom": 18.53, "density_at_300_K_g_per_cm3": 16.21, "static_bulk_modulus_GPa": 204, "bulk_modulus_at_0_K_GPa": 204, "bulk_modulus_at_300_K_GPa": 201, "heat_capacity_at_constant_pressure_at_300_K_J_per_K_mol_atoms": 24.8, "specific_heat_at_300_K_J_per_g_K": 0.137, "electrons_part_of_heat_capacity_J_per_K_mol_atoms": 0.5, "calculated_wavevectors": [{"at": "M", "percent_of_zone": 50.0, "modes_as_cm-1_and_gruneisen_parameter": [[36, 1.1], [36, 1.1], [41, 2.1], [41, 2.1], [49, 1.3], [49, 1.3], [51, 1.1], [51, 1.1], [52, 2.5], [52, 2.5], [74, 2.1], [74, 2.1], [80, 1.2], [80, 1.2], [85, 2.0], [85, 2.0], [86, 1.9], [86, 1.9], [88, 1.4], [88, 1.4], [91, 1.8], [91, 1.8], [93, 1.6], [93, 1.6], [95, 1.1], [95, 1.1], [96, 1.1], [96, 1.1], [103, 1.6], [103, 1.6], [113, 1.1], [113, 1.1], [113, 1.4], [113, 1.4], [114, 1.2], [114, 1.2], [117, 1.3], [117, 1.3], [117, 1.4], [117, 1.4], [119, 1.4], [119, 1.4], [120, 1.1], [120, 1.1], [123, 1.1], [123, 1.1], [126, 1.3], [126, 1.3], [127, 1.4], [127, 1.4], [137, 1.1], [137, 1.1], [138, 1.7], [138, 1.7], [140, 1.6], [140, 1.6], [145, 1.5], [145, 1.5], [149, 1.8], [149, 1.8], [150, 1.5], [150, 1.5], [156, 1.8], [156, 1.8], [157, 1.7], [157, 1.7], [158, 2.0], [158, 2.0], [159, 1.5], [159, 1.5], [161, 1.9], [161, 1.9], [165, 1.5], [165, 1.5], [168, 1.7], [168, 1.7], [175, 1.48], [175, 1.48], [186, 1.47], [186, 1.47], [187, 1.51], [187, 1.51], [189, 1.51], [189, 1.51], [208, 1.47], [208, 1.47], [229, 1.46], [229, 1.46], [233, 1.48], [233, 1.48]]}, {"at": "A", "percent_of_zone": 50.0, "modes_as_cm-1_and_gruneisen_parameter": [[63, 1.7], [63, 1.7], [69, 1.2], [69, 1.2], [71, 1.1], [71, 1.1], [75, 1.3], [75, 1.3], [85, 1.5], [85, 1.5], [85, 1.2], [85, 1.2], [85, 1.0], [85, 1.0], [90, 1.1], [90, 1.1], [97, 1.5], [97, 1.5], [101, 1.7], [101, 1.7], [102, 1.9], [102, 1.9], [103, 1.7], [103, 1.7], [105, 1.3], [105, 1.3], [106, 1.5], [106, 1.5], [109, 1.6], [109, 1.6], [110, 2.0], [110, 2.0], [113, 1.4], [113, 1.4], [113, 1.1], [113, 1.1], [115, 1.5], [115, 1.5], [115, 1.9], [115, 1.9], [118, 1.3], [118, 1.3], [121, 1.5], [121, 1.5], [123, 1.5], [123, 1.5], [123, 1.3], [123, 1.3], [128, 1.4], [128, 1.4], [129, 1.5], [129, 1.5], [134, 2.1], [134, 2.1], [135, 1.6], [135, 1.6], [138, 1.6], [138, 1.6], [142, 1.3], [142, 1.3], [153, 1.6], [153, 1.6], [154, 1.6], [154, 1.6], [154, 1.7], [154, 1.7], [156, 1.3], [156, 1.3], [161, 1.2], [161, 1.2], [162, 1.8], [162, 1.8], [166, 1.5], [166, 1.5], [169, 1.3], [169, 1.3], [182, 1.6], [182, 1.6], [185, 1.56], [185, 1.56], [187, 1.63], [187, 1.63], [188, 1.62], [188, 1.62], [189, 1.57], [189, 1.57], [195, 1.6], [195, 1.6], [206, 1.56], [206, 1.56]]}]}, "measured": ["Measured on Ta (Im-3m): Grüneisen parameter 1.64 (300 K, thermodynamic value).", "Measured on Ta (bcc, Im-3m): Grüneisen parameter 1.66.", "Measured on Ta (Im-3m): Grüneisen parameter 1.68.", "Measured on Ta (bcc, Im-3m): bulk modulus 196.3 GPa (polycrystal, 298 K).", "Measured on Ta (Im-3m): bulk modulus 196 GPa (298 K).", "Measured on Ta (bcc, Im-3m): bulk modulus 191 GPa.", "Measured: density 16.326 g/cm³ (β).", "Measured on Ta (bcc, Im-3m): heat capacity 25 J/(mol K), or 25 J/(K·mol of atoms) (293 K).", "Measured on Ta (Im-3m): heat capacity 25 J/(mol K), or 25 J/(K·mol of atoms) (273 to 373 K).", "Measured on Ta (Im-3m): heat capacity 25.4 J/(mol K) (298 K).", "Measured on Ta (Im-3m): linear thermal expansion coefficient 6.5 10⁻⁶/K (at STP).", "Measured on Ta (phase not stated): linear thermal expansion coefficient 6.6 10⁻⁶/K (polycrystal, listed as ambient, may be a mean to higher temperature).", "Measured on Ta (bcc, Im-3m): linear thermal expansion coefficient 6.6 10⁻⁶/K.", "Measured on Ta (bcc, Im-3m): linear thermal expansion coefficient 6.5 10⁻⁶/K (293 K).", "Measured on Ta (body-centered cubic, Im-3m): linear thermal expansion coefficient 6.5 10⁻⁶/K.", "Measured on Ta (Im-3m): linear thermal expansion coefficient 6.5 10⁻⁶/K (300 K, experiment column).", "Measured on Ta (bcc, Im-3m): linear thermal expansion coefficient 6.6 10⁻⁶/K (298 K).", "Measured on Ta (P-421m): volume 18.41 Å³/atom (diffraction).", "Measured on Ta (P-421m): volume 18.44 Å³/atom (295 K, diffraction)."], "ground_state": {"method": "r²SCAN", "program": "dft", "energy_above_hull_meV_per_atom": 0, "magnetic_order": "none"}, "notes_on_the_results": {"notes": ["The wavevectors were chosen by the learned potentials PET-OMAD and PET-MAD, which give 7.1 and 5.2 × 10⁻⁶/K for the mean coefficient, on structures that the potentials relaxed and DFT didn't. In our tests on smaller cells such a set typically missed a denser one's mean coefficient by 1%, and one time in ten by 4%, and an axis by three times as much.", "No mode at these wavevectors has a negative Grüneisen parameter.", "In DFT the crystal has no imaginary mode at the wavevectors that were calculated for these numbers, near the volume that zero-point motion gives it. The electrons are smeared by 0.25 eV, which can hide an instability that comes from states near the Fermi level. The crystal is stable throughout the zone in the learned potentials PET-OMAD, PET-MAD and PET-OMat, on structures that the potentials relaxed and DFT didn't.", "In its harmonic spectrum, by frozen waves, a mode at Γ or on the zone's boundary is too soft, beside the calculation's noise, to be sure of its frequency or that it's real."]}, "run_times": {"this_property": ["The learned potential PET-OMAD, relaxation, and quasi-harmonic phonons in supercells (30-atom unit cell): 5.7 min on 4 vCPUs (AMD EPYC).", "The learned potential PET-MAD, relaxation, and quasi-harmonic phonons in supercells (30-atom unit cell): 11 min on 4 vCPUs (AMD EPYC).", "The learned potential PET-OMat, relaxation, and quasi-harmonic phonons in supercells (30-atom unit cell): 5.7 min on 4 vCPUs (AMD EPYC).", "r²SCAN single point, 24 runs (30 atoms, 72 k-points): 45 to 78 s each on 4 vCPUs (AMD EPYC), summing to 22 min.", "r²SCAN single point, 60 runs (60 atoms): from 80 s (32 k-points) to 2.5 min (36 k-points) on 16 vCPUs, summing to 1.8 h.", "Together these used 32 vCPU-hours."]}}